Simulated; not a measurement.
{"formula": "KAgScTe3", "space_group": "P2_1/m", "property": "plasma frequency and Fermi velocity", "method": {"name": "r²SCAN+rVV10", "program": "The DFT code and BoltzTraP2 26.3.1", "known_error": "In our tests on 28 metals, its plasma frequencies missed the measured ones by 13% in the median and were mostly too high, most of all in the magnets Fe and FeSn, at 1.7 and 2.6 times the measured."}, "notes": ["BoltzTraP2 interpolated the bands from 1131 irreducible k-points. The sums over the Fermi surface are at 300 K, without spin–orbit coupling. The plasma frequency is Drude's, unscreened. All electrons are taken to have one mean free path λ, which isn't calculated. Correlations that make electrons heavier are left out."], "values": {"plasma_frequency_eV": 2.28, "rms_fermi_velocity_1e5_m_per_s": 4.77, "resistivity_times_mean_free_path_1e-16_ohm_m2": 46.6, "lowest_plasma_frequency_eV": 0.34, "highest_plasma_frequency_eV": 3.2, "resistivity_times_mean_free_path_along_best_axis_1e-16_ohm_m2": 23.8, "resistivity_times_mean_free_path_along_worst_axis_1e-16_ohm_m2": null}, "structure": {"cell": {"a": 9.273, "b": 4.131, "c": 10.355, "beta": 111.02}, "sites": [["K", "2e", 0.2094, 0.25, 0.2548], ["Ag", "2e", 0.0733, 0.25, 0.5993], ["Sc", "2e", 0.6749, 0.25, 0.1504], ["Te", "2e", 0.1182, 0.25, 0.8779], ["Te", "2e", 0.5481, 0.25, 0.8463], ["Te", "2e", 0.7457, 0.25, 0.4497]], "relaxed_in": "r²SCAN+rVV10", "starting_structure": "a calculated one from the Alexandria database"}, "ground_state": {"method": "r²SCAN+rVV10", "program": "dft", "energy_above_hull_meV_per_atom": 38, "magnetic_order": "none"}, "notes_on_the_results": {"notes": ["The plasma frequency is 3.20 eV along b, 2.30 along [101] and 0.34 at 7° from [10−1], with a root mean square of 2.28. On their own k-mesh, these sums have 0.27 states per eV and atom at the Fermi level.", "The resistivity times λ is 23.8 × 10⁻¹⁶ Ω m² along b, 46.0 along [101] and 1700 at 6° from [10−1], with a harmonic mean of 46.6. A product of over 999 isn't given as a value, since it is only rough, and the k-mesh's noise can make it far too low."]}, "run_times": {"this_property": ["r²SCAN+rVV10 single point with band energies, 7 runs (12 atoms, 120 k-points): from 11 s (bands at 162 k-points) to 2.1 min (bands at 1,131 k-points) on 16 vCPUs, summing to 4.3 min.", "BoltzTraP2, band interpolation and Boltzmann transport, 4 runs (12 atoms, 6 bands): from 2 s (65 irreducible k-points) to 10 s (1,131 irreducible k-points) on 4 vCPUs (AMD EPYC), summing to 16 s.", "Together these used 70 vCPU-minutes."]}}